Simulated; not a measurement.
{"formula": "TiSiO4", "space_group": "F-43m", "property": "relaxed structure and formation energy", "method": {"name": "r²SCAN", "program": "dft", "known_error": "On oxides and halides in our tests, it missed measured formation enthalpies by 0.07 eV per atom and volumes by 1% on average. Its competing phases and elements may have used any of our builds. Put on one zero, their energies agreed within 0.13 meV per atom in nine of ten, but about one magnetic run in fifty ended in another state."}, "notes": ["A learned potential took the relaxation's first steps, and DFT finished it. No distortion of lower symmetry was looked for, except any that an order of spins or orbitals brings, so the crystal may be unstable against one.", "The hull is built from a list of measured and predicted phases of these elements, in the same method. Most of those were relaxed by a learned potential and then loosely by DFT, which in a few left the potential's cell as it was.", "In our tests the cohesive energies of 22 transition metals missed by 0.4 eV per atom on average, and a compound carries its elements' errors in proportion.", "The formation energy is relative to ω-Ti (lower in r²SCAN than its usual form), diamond Si and O₂ molecules.", "In a wide-gap oxide of Ti, V, Nb, Ta, Mo or W, the gap in r²SCAN is typically 0 to 15% below the measured edge of absorption, by our tests."], "structure": {"cell": {"a": 7.89}, "sites": [["Ti", "4a", 0, 0, 0], ["Si", "4c", 0.25, 0.25, 0.25], ["O", "16e", 0.1316, 0.1316, 0.1316]], "relaxed_in": "r²SCAN", "before_relaxation": {"source": "a calculated one from the Alexandria database", "space_group": "F-43m", "cell": {"a": 7.952}, "sites": [["Ti", "4a", 0, 0, 0], ["Si", "4c", 0.25, 0.25, 0.25], ["O", "16e", 0.1315, 0.1315, 0.1315]]}}, "values": {"formation_energy_eV_per_atom": -3.089, "energy_above_hull_meV_per_atom": 85, "cohesive_energy_eV_per_atom": 6.54, "band_gap_eV": 4.58, "gap_is_direct": false, "least_direct_gap_eV": 4.79, "density_g_per_cm3": 1.89, "volume_Å3_per_atom": 20.46, "magnetic_order": "none", "dimensions_of_bonding": 3, "is_polar": false, "nearest_neighbours_Å": {"Si–O": 1.62, "Ti–O": 1.8}, "neighbours": {"Ti": "4 O at 1.80 Å [TiO₄ tetrahedron]", "Si": "4 O at 1.62 Å [SiO₄ tetrahedron]", "O": "1 Si at 1.62 Å and 1 Ti at 1.80 Å (Si–O–Ti 180°)"}, "shortest_distances_of_other_pairs_Å": {"Ti–Si": 3.42}, "lowest_mixture_of_other_formulas": [{"formula": "SiO2", "space_group": "P3_221", "share_of_atoms": 0.5, "formation_energy_eV_per_atom": -3.021, "structure_is_from": "the Materials Project"}, {"formula": "TiO2", "space_group": "I4_1/amd", "share_of_atoms": 0.5, "formation_energy_eV_per_atom": -3.326, "structure_is_from": "the Materials Project"}], "energy_above_that_mixture_meV_per_atom": 85}, "notes_on_the_results": {"notes": ["Through its 4 O, Ti shares corners with 4 Si. Through its 4 O, Si shares corners with 4 Ti.", "The TiO₂ in the mixture lies 14 meV per atom below its usual form, which is in space group P4_2/mnm (COD 9001681).", "Another structure of this formula, one from the Materials Project in space group I4_1/amd, lies 35 meV per atom above the crystal.", "The relaxed crystal is itself among the listed phases, one from Alexandria.", "No moments survive from a start with parallel spins.", "The band gap is indirect, from L to X. The least direct gap lies at Γ."]}, "run_times": {"relaxation_and_ground_state": ["The learned potential PET-MAD, first guess at the structure, which DFT may not use (6 atoms): 20 s on 4 vCPUs (Intel Xeon).", "r²SCAN single point, 2 runs (6 atoms): 4 s (4×4×4 k-mesh, spin-polarised) and 4 s (7×7×7 k-mesh) on 4 vCPUs (AMD EPYC 9R45).", "r²SCAN relaxation (6 atoms, 4×4×4 k-mesh, 5 steps): 5 s on 4 vCPUs (Intel Xeon 6975P-C).", "r²SCAN single point with band energies, 2 runs (6 atoms, 4×4×4 k-mesh): 5 s (bands at 34 k-points) and 7 s (bands at 15 k-points) on 4 vCPUs (AMD EPYC).", "Together these used 3.0 vCPU-minutes."]}}